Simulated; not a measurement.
{"material": "amorphous SiO₂", "defect": "interstitial Cl", "method": "These results are calculated by density functional theory, in the hybrid HSE06 unless a key names another functional. The film is modelled by 6 periodic cells, with no surface, which were chosen from 12 for a low energy, a wide gap and few dangling bonds. First the learned potential PET-MAD-S 1.6 quenched them from the melt at about 80 K/ps, with springs to keep hot anions from pairing. r²SCAN then aged each by keeping whichever of over 100 local disturbances lowered it, and r²SCAN+rVV10 relaxed it to zero stress. Plain r²SCAN then relaxed its atoms once more. Each site is a random hollow of a cell. The film only relaxes about the defect, and isn't melted or annealed with it, so an impurity that was there during growth may be bonded otherwise. The search can move the defect by a bond or more, and to another place at each charge. Our plane-wave PAW DFT code relaxed each charge at fixed volume and spin, first in r²SCAN (500 eV) from distorted starts and from the neighbouring charges' structures, and then in HSE06 (450 eV) from the best of those, at the k-point (¼, ¼, ¼), with Γ too for the band edges. Spin–orbit coupling and zero-point motion are left out. Charged cells have Kumagai and Oba's correction, and vertical levels that of Gake et al., both in our own code, with the film's dielectric constants from perturbation theory in r²SCAN, at Γ in one to three of its cells.", "known_error": "In our tests, mostly on vacancies, H and main-group guests in oxides and nitrides, a site's thermodynamic level in HSE06 moved by 0.05 eV in VASP at the same structures (root mean square), by 0.2 in a cell four times as large, and by 0.2 with 60% more starts, which moved a mean of six sites by 0.1. Most hardly moved, and a few by 1 eV or more. Those starts moved HSE06's vertical levels by 0.4 eV, and formation energies in both HSE06 and r²SCAN by 0.2, apart from two sites in Si₃N₄. Where we compared them, HSE06's gaps of such cells lay from about 1.5 eV under measured ones (SiO₂ and AlN) to about 1 over (Nb₂O₅), so whether a level near an edge is in a real film's gap isn't settled.", "check_against_measurements": "In HSE06, eleven vertical levels in amorphous oxides were 0.9 eV from measured absorption, photoemission and detrapping energies (root mean square), which misses our bar of 0.6, though an absorption also has the attraction that these leave out. The error in a change was 1.2 eV, against 2.1 for predicting none. HSE06's thermodynamic levels in two silicate glasses failed against redox potentials in melts: under 80% of pairs were in order, and changes were worse than predicting none. A melt compensates each charge and these cells don't, and the errors follow the defect's charge, by about 1 eV for each unit.", "warnings": ["Some of these results are doubtful; see the notes after them."], "definitions": "A level is the Fermi level at which two relaxed charges are equal in energy, whatever barrier lies between them. A vertical level keeps the atoms of its first charge, and has no attraction between electron and hole. Each method's edges are its own highest filled and lowest empty levels of the same cell with nothing added. They can be tail states, and they and the film's own traps can lie on the miscoordinated atoms that a fast quench leaves. U is the level at which a charge gains an electron less that at which it loses one. It is given only at sites where every carrier is on or beside the defect, so its mean needn't be the difference of the mean levels. A carrier counts as spread if under about half of it lies in a sphere of 15 atoms' volume. So small a cell can't hold a shallow, hydrogen-like state. A state with no unpaired electron is spin-restricted. Each method has its own state of each charge, which is the lowest that it found, except that one with a spread carrier has to be 0.7 eV lower to count, and one with a carrier trapped elsewhere 0.5 eV. Charges that weren't tried can be lower, as the film itself can trap further carriers. A bond is any contact within 0.45 Å of the covalent radii's sum that no third atom bridges at over 80°. Formation energies have the Fermi level at the method's own valence edge, and exchange atoms with Cl₂ molecules. They leave out what the glass itself gained, where undoing the defect shows a gain. An atom's spin or share is that in its Voronoi cell.", "charges_tried": ["+1", "0", "−1"], "site": "5 of 6", "place_angstrom": [4.57, 1.62, 2.17], "the_host_cells_atoms_by_number_of_bonds_in_r2scan": {"O": {"2": 72}, "Si": {"4": 36}}, "structure_before_relaxing_made_from_the_r2scan_host": {"lattice_angstrom": [[11.877, -0.06, -0.297], [-0.068, 11.385, -0.465], [-0.317, -0.476, 11.243]], "positions_angstrom": {"O1": [5.76, 6.25, 10.24], "O2": [6.48, -0.36, 7.38], "O3": [9.84, 4.15, 0.96], "O4": [4.8, 6.81, 7.69], "O5": [5.25, 3.54, -0.12], "O6": [11.4, 9.49, 7.95], "O7": [1.22, 1.02, 10.57], "O8": [0.94, 4.47, 8.99], "O9": [3.06, 2.71, 9.34], "O10": [4.76, 6.53, 3.7], "O11": [6.75, 5.13, 1.15], "O12": [8.39, 1.08, 6.36], "O13": [3.46, 5.29, 9.33], "O14": [11.2, 0.19, 5.59], "O15": [4.84, 10.05, 8.8], "O16": [8.43, 9.53, -0.23], "O17": [0.31, 7.93, 6.27], "O18": [10.52, 5.15, 7.31], "O19": [1.69, 4.62, 3.09], "O20": [1.73, 10.85, 5.32], "O21": [11.64, 9.66, 3.37], "O22": [7.74, 4.56, 10.16], "O23": [7.79, 10.16, 4.8], "O24": [3.38, 1.71, 6.04], "O25": [1.14, 8.69, 1.66], "O26": [3.09, -0.08, 7.99], "O27": [7.16, 10.96, 9.42], "O28": [11.54, 10.78, 1.01], "O29": [11.13, 3.67, 3.34], "O30": [5.88, 9.14, 3.41], "O31": [1.48, 3.14, 5.09], "O32": [8.21, 7.13, 0.59], "O33": [2.55, 6.49, 1.58], "O34": [5.38, 1.32, 9.15], "O35": [4.0, 4.14, 4.92], "O36": [0.9, 0.68, 3.74], "O37": [10.39, 8.42, 1.27], "O38": [9.08, 2.22, 2.79], "O39": [0.43, 2.06, 1.6], "O40": [10.5, 5.2, 9.89], "O41": [5.85, 4.47, 8.34], "O42": [8.43, 3.48, 5.41], "O43": [0.14, 6.98, 8.76], "O44": [8.76, 6.06, 5.4], "O45": [2.18, 11.55, 1.0], "O46": [9.72, 10.61, 9.69], "O47": [0.37, 5.49, 5.24], "O48": [2.37, 10.06, 9.78], "O49": [11.27, 2.87, 10.47], "O50": [2.61, 6.65, 6.09], "O51": [4.87, 4.12, 2.52], "O52": [2.78, 4.05, 7.15], "O53": [8.74, 4.79, 3.16], "O54": [9.83, 7.63, 7.18], "O55": [2.08, 3.88, 0.6], "O56": [8.58, 0.67, 0.89], "O57": [3.46, 8.61, 2.96], "O58": [8.94, 10.24, 7.17], "O59": [8.21, 9.15, 2.38], "O60": [2.93, 8.65, 7.65], "O61": [7.23, 0.16, 3.11], "O62": [4.5, 8.36, 5.51], "O63": [6.49, 4.88, 4.53], "O64": [12.04, 5.45, 0.88], "O65": [10.86, 0.6, 8.24], "O66": [10.53, 2.55, 6.63], "O67": [8.22, 3.13, 7.99], "O68": [8.02, 5.79, 7.86], "O69": [1.38, 7.4, 3.87], "O70": [1.12, 1.52, 7.31], "O71": [4.06, 1.26, -0.15], "O72": [6.72, 2.42, 1.75], "Si73": [2.38, 0.64, 6.76], "Si74": [1.17, 6.89, 5.38], "Si75": [8.08, 4.83, 4.62], "Si76": [5.0, 4.93, 3.92], "Si77": [8.91, 2.57, 6.63], "Si78": [0.38, 11.02, 4.43], "Si79": [1.68, 5.13, 1.58], "Si80": [2.34, -0.01, 11.17], "Si81": [4.96, 5.73, 8.9], "Si82": [11.41, 1.22, 6.86], "Si83": [0.97, 2.71, 0.21], "Si84": [2.16, 7.78, 2.51], "Si85": [0.64, 4.23, 4.26], "Si86": [2.52, 4.12, 8.73], "Si87": [3.27, 9.99, 8.44], "Si88": [7.87, 1.35, 2.16], "Si89": [11.62, 9.34, 1.76], "Si90": [11.41, 7.98, 7.39], "Si91": [5.91, 3.77, 1.33], "Si92": [10.19, 10.55, 8.15], "Si93": [8.62, 11.03, -0.79], "Si94": [7.47, 4.44, 8.57], "Si95": [5.99, -0.18, 8.91], "Si96": [4.7, 8.15, 3.91], "Si97": [9.28, 6.15, 6.92], "Si98": [3.75, 7.59, 6.74], "Si99": [-0.37, 5.43, 8.9], "Si100": [9.73, 3.69, 2.53], "Si101": [0.83, 0.6, 2.14], "Si102": [4.27, 1.99, 10.14], "Si103": [7.25, 6.03, -0.09], "Si104": [7.87, 10.96, 6.2], "Si105": [8.8, 8.56, 1.0], "Si106": [10.65, 4.21, 11.17], "Si107": [7.23, 10.04, 3.3], "Si108": [2.95, 3.27, 5.77], "Cl109": [4.57, 1.62, 2.17]}}, "gap_in_hse06_ev": 7.45, "gap_in_r2scan_ev": 6.3, "levels": [{"charges": "+1/0", "above_valence_edge_in_hse06_ev": 1.55, "below_conduction_edge_in_hse06_ev": 5.9, "above_valence_edge_in_r2scan_ev": 0.53}, {"charges": "0/−1", "above_valence_edge_in_hse06_ev": 3.19, "below_conduction_edge_in_hse06_ev": 4.26, "above_valence_edge_in_r2scan_ev": 2.37}], "vertical_levels": [{"from_charge": "+1", "to_charge": "0", "above_valence_edge_in_hse06_ev": 5.1, "below_conduction_edge_in_hse06_ev": 2.35}, {"from_charge": "0", "to_charge": "−1", "above_valence_edge_in_hse06_ev": 5.04, "below_conduction_edge_in_hse06_ev": 2.41}, {"from_charge": "−1", "to_charge": "0", "above_valence_edge_in_hse06_ev": 1.49, "below_conduction_edge_in_hse06_ev": 5.96}], "u_by_charge_in_hse06_ev": {"0": 1.64}, "states_in_hse06": [{"charge": "+1", "unpaired_electrons": 0, "carriers": "on or beside the defect", "lowest_of_the_charges_tried_at_fermi_levels": "below 1.55 eV", "formation_energy_in_hse06_ev": -0.24, "formation_energy_in_r2scan_ev": 0.49, "correction_included_in_hse06_ev": 0.59, "bonds_of_the_added_Cl": "O at 1.72 Å", "new_bonds_between_anions": ["O61–Cl109 at 1.71 Å"], "other_minima": [{"uncorrected_energy_over_this_in_hse06_ev": 0.27, "unpaired_electrons": 0}, {"uncorrected_energy_over_this_in_hse06_ev": 1.33, "unpaired_electrons": 2}], "unpaired_electrons_tried_in_either_method": [0, 2], "starts": {"HSE06": 3, "r²SCAN": 26}, "largest_force_ev_per_angstrom": 0.044, "relaxed_positions_of_atoms_that_moved_over_0.15_angstrom": {"O30": [5.94, 8.98, 3.43], "O56": [8.52, 0.47, 1.0], "O59": [8.22, 9.36, 2.26], "O61": [7.04, 0.24, 3.17], "Si88": [7.89, 1.45, 2.05], "Si107": [7.24, 9.89, 3.37], "Cl109": [5.76, 0.9, 4.1]}}, {"charge": "0", "unpaired_electrons": 1, "carriers": "on or beside the defect", "lowest_of_the_charges_tried_at_fermi_levels": "above 1.55 eV and below 3.19 eV", "formation_energy_in_hse06_ev": 1.31, "formation_energy_in_r2scan_ev": 1.02, "bonds_of_the_added_Cl": "none", "atoms_with_most_spin": [{"atom": "Cl109", "spin": 0.83}], "unpaired_electrons_tried_in_either_method": [1], "starts": {"HSE06": 1, "r²SCAN": 29}, "largest_force_ev_per_angstrom": 0.024, "relaxed_positions_of_atoms_that_moved_over_0.15_angstrom": {"Cl109": [5.12, 0.95, 4.38]}}, {"charge": "−1", "unpaired_electrons": 0, "lowest_of_the_charges_tried_at_fermi_levels": "above 3.19 eV", "formation_energy_in_hse06_ev": 4.51, "formation_energy_in_r2scan_ev": 3.39, "correction_included_in_hse06_ev": 0.32, "bonds_of_the_added_Cl": "Si at 2.18 Å", "unpaired_electrons_tried_in_either_method": [0], "starts": {"HSE06": 1, "r²SCAN": 17}, "largest_force_ev_per_angstrom": 0.045, "relaxed_positions_of_atoms_that_moved_over_0.15_angstrom": {"O10": [4.54, 6.38, 3.78], "O30": [6.09, 8.61, 3.46], "O35": [4.06, 3.97, 4.94], "O38": [9.24, 2.28, 2.71], "O56": [8.71, 0.81, 0.74], "O59": [8.04, 9.25, 2.32], "O61": [7.6, 0.21, 3.06], "O72": [6.88, 2.47, 1.7], "Si88": [8.04, 1.38, 2.1], "Si107": [6.96, 10.11, 3.28], "Cl109": [5.13, -0.22, 3.95]}}], "notes_on_the_results": {"warnings": ["HSE06 often shares a hole between two O in silica, as at five of our six sites of Al there, where spin resonance finds it on one."]}}